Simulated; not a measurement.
{"formula": "Pu3O8", "space_group": "Cmc2_1", "property": "relaxed structure and formation energy", "method": {"name": "r²SCAN+U (U = 1 eV on Pu)", "program": "dft", "known_error": "On 18 oxides and halides of Np and Pu in our tests, each left out of the fit of its elements' energies, it missed measured formation enthalpies by 0.04 eV per atom on average, but, partly against estimated enthalpies, it put some halides 0.05 to 0.27 too low."}, "notes": ["A learned potential took the relaxation's first steps, and DFT finished it. No distortion of lower symmetry was looked for, except any that an order of spins or orbitals brings, so the crystal may be unstable against one.", "The values with spin–orbit coupling rest on a further run, with no atom moved and the spins started along c. All the others leave it out.", "The hull is built from a list of measured and predicted phases of these elements, in the same method. Most of those were relaxed by a learned potential and then loosely by DFT, which in a few left the potential's cell as it was.", "The energies of the metals with a U, and of O₂, F₂ and Cl₂, each have a shift that is fitted to measured formation enthalpies.", "The density takes Pu's mass number as 244.", "A label such as Pu1 counts that element's sites, in the structure's order.", "The formation energy is relative to Pu's fitted energy and O₂'s fitted energy.", "The moments on plutonium are the spins alone, without the orbital moment, which opposes the spin and is usually as large or larger. The real moments on plutonium, and their order, may be quite different, or they may vanish.", "Plutonium has no stable isotope, so this crystal is radioactive.", "Its gap is called direct or indirect in the zone of the magnetic cell, which is twice as large as the crystal's primitive cell and folds its bands.", "The formation energy isn't corrected for spin–orbit coupling.", "In our tests on NpO₂ and PuO₂, the gap in r²SCAN+U was 0.9 to 1.4 eV too narrow (against the measured gaps in McCleskey et al., J. Appl. Phys. 113, 013515, 2013).", "r²SCAN+U can choose the wrong magnetic order, or give one to a crystal that really has none."], "caution": "Some of these results are doubtful; see the notes after them.", "structure": {"cell": {"a": 7.303, "b": 11.185, "c": 8.254}, "sites": [["Pu", "4a", 0, 0.0112, 0], ["Pu", "4a", 0, 0.3318, 0.011], ["Pu", "4a", 0, 0.3525, 0.5092], ["O", "4a", 0, 0.0239, 0.749], ["O", "4a", 0, 0.1589, 0.4668], ["O", "4a", 0, 0.3389, 0.7335], ["O", "4a", 0, 0.3618, 0.2854], ["O", "8b", 0.1728, 0.1949, 0.0167], ["O", "8b", 0.1761, 0.4659, 0.009]], "relaxed_in": "r²SCAN+U (U = 1 eV on Pu)", "before_relaxation": {"source": "a guess, made by putting other elements into another crystal's structure, and relaxing or resizing it with learned potentials", "space_group": "Cmcm", "cell": {"a": 7.141, "b": 11.258, "c": 8.264}, "sites": [["Pu", "4c", 0, 0.0113, 0.25], ["Pu", "4c", 0, 0.3318, 0.25], ["Pu", "4c", 0, 0.6474, 0.25], ["O", "4a", 0, 0, 0], ["O", "4c", 0, 0.8354, 0.25], ["O", "8f", 0, 0.3516, 0.5251], ["O", "8g", 0.1768, 0.1908, 0.25], ["O", "8g", 0.1812, 0.4707, 0.25]]}}, "values": {"formation_energy_eV_per_atom": -2.77, "energy_above_hull_meV_per_atom": 186, "band_gap_eV": 0.64, "gap_is_direct": false, "least_direct_gap_eV": 0.66, "density_g_per_cm3": 8.47, "volume_Å3_per_atom": 15.32, "magnetic_order": "antiferromagnetic", "kind_of_order_is_decided_in_this_method": true, "net_moment_μB_per_formula_unit": 0.0, "band_gap_with_spin_orbit_eV": 0.6, "dimensions_of_bonding": 3, "is_polar": true, "nearest_neighbours_Å": {"Pu–O": 1.85}, "neighbours": {"Pu1": "7 O (3 at 1.92 to 2.09 and 4 at 2.41 to 2.42 Å) [distorted PuO₇ pentagonal bipyramid]", "Pu2": "6 O (4 at 1.98 and 2 at 2.29 Å) [PuO₆ octahedron, uneven bonds, angles 79 to 100°]", "Pu3": "7 O (2 at 1.85 to 1.86 and 5 at 2.19 to 2.45 Å, the nearest two 179° apart) [distorted PuO₇ pentagonal bipyramid]", "O1": "2 Pu at 2.08 and 2.09 Å (165° apart)", "O2, O3 and O4": "2 Pu (1 at 1.85 to 1.92 and 1 at 2.19 to 2.29 Å) (163 to 177° apart)", "O5 and O6": "3 Pu (1 at 1.98 and 2 at 2.40 to 2.45 Å)"}, "shortest_distances_of_other_pairs_Å": {"Pu–Pu": 3.53}, "lowest_mixture_of_other_formulas": [{"formula": "PuO2", "space_group": "Fm-3m", "share_of_atoms": 0.818, "formation_energy_eV_per_atom": -3.613, "structure_is_from": "the Materials Project"}, {"formula": "O2", "share_of_atoms": 0.182}], "energy_above_that_mixture_meV_per_atom": 186}, "notes_on_the_results": {"notes": ["The crystal's relaxation began in space group Cmcm with 22 atoms in the primitive cell, and didn't keep that symmetry.", "Through their 7 O, Pu1 and Pu3 each share edges with 3 Pu, and corners with 5 Pu. Through its 6 O, Pu2 shares edges with 2 Pu, and corners with 6 Pu (Pu–O–Pu 142 to 177°).", "The strongest bonds, judged by their lengths, form a three-dimensional network, which would be layers without the Pu–O bonds of 2.42 Å or more.", "Another structure of this formula, one built by analogy in space group Cmmm, lies 45 meV per atom above the crystal.", "Occupations of the f shells' natural orbitals, out of 1 for each spin, with U = 1 eV on Pu: Pu1, majority 0.98 × 2, 0.97, 0.44, 0.38, 0.21, 0.14 and minority 0.20, 0.16, 0.13, 0.09, 0.05 × 2, 0.01; Pu2, majority 0.99, 0.98, 0.55, 0.52, 0.28, 0.18 × 2 and minority 0.32, 0.30, 0.17 × 2, 0.13, 0.05, 0.00; Pu3, majority 0.98 × 2, 0.96, 0.57, 0.27, 0.26, 0.08 and minority 0.37, 0.17, 0.16, 0.06, 0.04, 0.02, 0.01. These 5f orbitals are found without spin–orbit coupling, which would mix them, so the real states are combinations of them.", "The electrons with a U may settle in several states, and this is the lowest that a search found in this cell. The orbitals with a U have less symmetry than the starting structure, and the atoms were free to follow. An order of f orbitals can distort a crystal far more here than it really does.", "Spin–orbit coupling changes the gap by at most a third, and on average narrows the direct gaps by under a third of the least one, so the bands are taken not to be inverted by it. Its band edges weren't searched for again with spin–orbit coupling, so its gap with that may be too wide."]}, "run_times": {"relaxation_and_ground_state": ["The learned potential PET-OMat, first guess at the structure, which DFT may not use (22 atoms): 9 s on 4 vCPUs (AMD EPYC).", "r²SCAN+U single point, 12 runs: from 1.9 min to 16 min (both of those: 22 atoms, 36 k-points, spin-polarised) on 4 vCPUs (Intel Xeon), summing to 70 min.", "r²SCAN+U single point, 42 runs (spin-polarised): from 66 s (22 atoms, 60 k-points, light settings) to 8.9 min (44 atoms, 64 k-points) on 16 vCPUs (Intel Xeon), summing to 2.3 h.", "r²SCAN+U search for the lowest filling of the orbitals, 3 runs (spin-polarised, light settings): from 2.8 min (44 atoms, 4 k-points) to 12 min (22 atoms, 8 k-points) on 4 vCPUs (Intel Xeon), summing to 19 min.", "r²SCAN+U relaxation, 2 runs (22 atoms, 60 k-points, spin-polarised): 3.9 min (2 steps) and 14 min (13 steps) on 16 vCPUs (Intel Xeon).", "r²SCAN+U single point with band energies, 3 runs (44 atoms, spin-polarised): from 3.9 min (24 k-points, bands at 14 k-points) to 18 min (64 k-points, bands at 72 k-points) on 16 vCPUs (Intel Xeon), summing to 28 min.", "r²SCAN+U+SOC single point with band energies (44 atoms, 24 k-points, bands at 14 k-points): 18 min on 32 vCPUs (Intel Xeon).", "Together these used 64 vCPU-hours."]}}